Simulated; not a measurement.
{"film": "amorphous In–Ga oxide (In:Ga = 1:2)", "defect": "an oxygen vacancy", "series": "Oxygen vacancies in amorphous In–Ga oxide (In:Ga = 1:2), from site to site", "method": "Plane-wave PAW DFT in our DFT code, at the one k-point (¼, ¼, ¼) and at the film's own fixed lattice. r²SCAN found the structures, with the middle of a smooth cutoff at 330 eV in the searches and then at 540 eV. HSE06, DD-PBE0 and HISS are single points at those structures, at 510 eV. DD-PBE0 has 1/ε∞ = 0.284 of exact exchange, by the film's calculated ε∞, and HISS is a double range-separated hybrid. An even number of electrons was relaxed without spin, and then tested for a lower magnetic state in r²SCAN, but in the hybrids only at saddles with a narrow gap. \"HSE06, relaxed\" is no single point, but has each structure converged again in HSE06. At each charge DFT relaxed starting structures about the site, and for a full shell that stayed there a learned potential proposed more. The lowest form at the site was taken, which needn't be the lowest in the cell. Where hops were searched, it then settled, step by step, into any lower minimum that it reaches with its electrons kept, either over less than 0.2 eV or, if that minimum is no hop away, by a way no higher than its lowest hop. Values are for the settled form unless they say otherwise. A vacancy lies at that O site of the perfect film which is left over when all O are matched to those by the least movement, so it can move while trapped electrons stay on some of the same metals. An ionised one often settles at another site, and its main level then includes that move. Annealing, which wasn't done, would let an ionised one find lower sites and the glass close up further about it, and so raise its levels. A formation energy has the Fermi level at the conduction edge, counts O from ½O₂ and H from ½H₂ at rest, and has Kumagai and Oba's correction for a charge's images. A level (q/q′) is the Fermi level at which those charges tie. Levels are counted from the same method's conduction edge in the perfect cell, with its atoms at rest, so a negative one is in the gap and a positive one in the band. That edge is at Γ, from a 2×2×2 mesh. Electrons that spread over more than a quarter of the atoms are the band's, and give no value. Atoms' shares and charges, lengths and harmonic wavenumbers are r²SCAN's. A free energy adds the ideal gas and three modes for each atom that comes or goes, and no other change in the film's vibrations or edges. To see whether the glass itself had relaxed, each full shell's form was undone, with any missing O put back in the best of up to 25 holes. A form one hop away wasn't, and may include such a gain. It's the end of one of the lowest few hops, and others may end lower. In, Ga and Zn count as bonded to O within 2.65, 2.35 and 2.5 Å, and to H within 2.45, 2.2 and 2.25. A bond to O is broken or made if it passes that by 0.15 Å on both sides. Coordinates are in Å from the O, the vacant site, the H or the middle of two H.", "film's_making": "The film is modelled by 8 cubic, periodic and stoichiometric cells of 180 atoms, with no surface and no hydrogen of their own. A learned potential cooled each from a melt, at 10 K/ps from 1,900 to 700 K, at no pressure. r²SCAN relaxed the cells to zero pressure, though a cube keeps a shear stress of about 1 GPa, and aged them: it put a vacancy (neutral, and +2) or a proton at each O, or a hydride beside each metal atom, relaxed, undid that and relaxed again, and kept any form that was over 0.04 eV lower with no O–O or metal–metal bond. A wider search can still find lower ones. A sputtered or ALD film isn't made so, and its structure may differ.", "known_errors": "At 34 sites r²SCAN's search was repeated with twice the effort and another seed. Of their 60 forms, 49 kept their energy within 0.05 eV. Seven came out lower, by up to 0.4 eV (about 30% of r²SCAN's gap), and four higher, by up to 0.75. Forms in five compositions were relaxed again in cells eight times as large, in r²SCAN at the lower cutoff and with no new search. Some bare vacancies then gave their electrons to the band, and fell by 0.4 to 1.5 eV (30% of r²SCAN's gap or more), so the small cell can hold forms that a film wouldn't. They were all three neutral ones whose filled level lay within 0.3 eV of the conduction edge, three of 13 from there to 0.7, and seven of nine at +1 within 0.6, but none of 13 deeper forms. With electrons kept at the defect, 39 levels moved by 0.05 eV (root mean square; 4% of that gap), and 81 formation energies by 0.06, but 20 others, in which more than five atoms move over 0.5 Å, by 0.18 (15%). At the same structures, 16 r²SCAN levels differed in VASP by 0.04 eV, and 40 formation energies by 0.07 (root mean squares; 3 and 5% of the gap). From each method's conduction edge, 29 levels lay on average 0.57 eV higher in r²SCAN than in the RPA with G₀W₀'s edge, and 0.40 higher in HSE06 (19 and 14% of G₀W₀'s gap). DD-PBE0's and HISS's differed from the RPA's by 2 and 5% of it (root mean squares), though their gaps are 17% wider. Where the ionised vacancy barely stays at its site, how far it settles depends on the search. ", "lab_check": "We found no measured thermodynamic level or formation energy of this defect in an amorphous film, so those and their trends with composition are unchecked. In crystalline ZnO, each method makes the vacancy deep, with no stable +1 charge, as is observed. Its filled level's depth there was 32% (1.0 eV) less than its absorption peak's energy in HSE06, which misses our bar of 0.8 eV, and 9 to 11% less in DD-PBE0 and HISS. With no bar set, 53 neutral vacancies' filled levels in amorphous InGaZnO₄ were compared with the mean optical depths of states in two sorts of transistor, which were put down to vacancies only by comparison with DFT. On average HSE06's were 17 and 31% too shallow, DD-PBE0's 36 and 13% too deep, and HISS's within 15%. HSE06's gap of amorphous InGaZnO₄ is 21% under measured ones, and DD-PBE0's and HISS's are 8 to 9% over.", "cell": {"atoms": "In24 Ga48 O108", "side_Å": 13.02, "film's_density_g/cm³": 5.82}, "site": "cell 1, site 165 (InGa2), an O that was chosen at random, apart from its cell's others", "that_O_in_the_perfect_film": {"its_metals_(and_how_many_O_each_has)": "Ga at 1.84 Å (4 O), Ga at 1.88 Å (5 O), In at 2.17 Å (6 O)", "Bader_charge_e": -1.3, "electron's_potential_energy_over_the_mean_at_O_eV": 0.01, "atoms_within_3.5_Å_xyz": "O 0.00 0.00 0.00; Ga -1.14 -0.90 1.12; Ga 0.11 1.85 0.31; In -0.16 -0.02 -2.17; O 0.77 1.58 2.05; O 0.10 2.06 -1.75; O -2.41 -1.54 -0.09; O -2.00 0.45 2.10; O -1.72 2.52 0.08; O -0.29 -2.17 -2.23; O 2.10 -0.31 -2.33; O 3.19 -0.15 0.17; In 2.39 0.25 2.14; O 1.85 -2.64 0.15; O 1.27 -1.39 2.68; Ga 2.84 -1.61 -1.16"}, "cell's_gap_eV": {"r²SCAN": 1.71, "HSE06": 2.76, "DD-PBE0": 3.79, "HISS": 3.72, "HSE06, relaxed": 2.85}, "calculated_static_permittivity_in_the_correction": 12.8, "charges": [{"charge": "+2", "starting_structures": "26, of which 18 went to another place or bonding", "has_settled_at_another_O_site": {"its_metals_(and_how_many_O_each_has)": "Ga at 1.80 Å (5 O), In at 2.02 Å (6 O), In at 2.15 Å (6 O)", "Bader_charge_e": -1.29, "electron's_potential_energy_over_the_mean_at_O_eV": 0.35}, "from_the_chosen_site_Å": 4.77, "film's_change": {"furthest_move": "O by 2.66 Å", "move_over_0.5_Å": "8 O and 2 Ga", "bonds_broken": "4 In–O and 4 Ga–O", "bonds_made": "3 In–O and 3 Ga–O"}, "atoms_within_3.5_Å_xyz": "Ga 1.45 -0.91 0.51; O 0.73 0.31 1.69; O -0.30 -1.85 -0.14; O -1.90 0.95 0.06; In -1.49 -0.59 -1.44; In -0.27 1.97 0.97; O 1.65 -1.13 -1.34; O 1.21 2.42 -0.47; Ga -1.54 -2.42 1.11; O 3.25 -0.11 0.27; Ga 0.78 -2.77 -1.62; O 1.72 -2.27 1.72; O -2.98 -1.46 0.37; O -0.95 0.83 -3.16; Ga -3.26 0.20 1.09", "formation_energy_eV": {"r²SCAN": 2.43, "HSE06": 2.67, "DD-PBE0": 3.59, "HISS": 3.69, "HSE06, relaxed": 2.71}, "of_which_the_images'_correction_in_r²SCAN_eV": 0.32, "formation_energy_at_the_chosen_site,_before_it_settles_eV": {"r²SCAN": 2.77, "HSE06": 2.89, "DD-PBE0": 3.79, "HISS": 3.82, "HSE06, relaxed": 2.92}}, {"charge": "+1", "starting_structures": "4, of which 2 gave electrons to the conduction band", "trapped_electrons": {"of_the_highest_filled_level": "Ga with 3 O has 30% (and gains 0.47 e), Ga with 4 O has 5% (and gains 0.10 e), In with 5 O has 4% (and gains 0.08 e)", "closest_of_those_metals": "Ga–Ga at 3.12 Å, against 3.13 in the perfect film"}, "film's_change": {"furthest_move": "O by 0.76 Å", "move_over_0.5_Å": "1 O and 1 Ga", "bonds_broken": "3 Ga–O", "bonds_made": "1 In–O and 1 Ga–O"}, "trapped_electrons'_Kohn–Sham_level_eV": {"r²SCAN": -0.51, "HSE06": -0.96, "DD-PBE0": -1.85, "HISS": -1.49, "HSE06, relaxed": -1.2}, "formation_energy_eV": {"r²SCAN": 4.56, "HSE06": 4.7, "DD-PBE0": 5.23, "HISS": 5.53, "HSE06, relaxed": 4.72}, "of_which_the_images'_correction_in_r²SCAN_eV": 0.11}, {"charge": "0", "starting_structures": "26, of which 6 gave electrons to the conduction band", "trapped_electrons": {"of_the_highest_filled_level": "Ga with 3 O has 25% (and gains 0.75 e), Ga with 4 O has 13% (and gains 0.38 e)", "closest_of_those_metals": "Ga–Ga at 2.72 Å, against 3.13 in the perfect film"}, "film's_change": {"furthest_move": "O by 0.71 Å", "move_over_0.5_Å": "1 O", "bonds_broken": "2 Ga–O", "bonds_made": "1 In–O and 1 Ga–O"}, "atoms_within_3.5_Å_xyz": "Ga -0.97 -0.67 1.07; Ga 0.07 1.72 0.28; In -0.21 -0.12 -2.21; O 0.17 1.86 -1.68; O 0.82 1.50 1.99; O -2.32 -1.34 -0.06; O -2.01 0.53 2.16; O -1.74 2.49 0.04; O 2.08 -0.41 -2.30; O -0.30 -2.24 -2.21; O 3.16 -0.18 0.19; O 1.84 -2.67 0.19; In 2.45 0.24 2.22; O 1.35 -1.41 2.74; O -1.21 -2.09 2.34; Ga 2.84 -1.67 -1.14", "trapped_electrons'_Kohn–Sham_level_eV": {"r²SCAN": -0.78, "HSE06": -1.34, "DD-PBE0": -2.25, "HISS": -1.88, "HSE06, relaxed": -1.42}, "formation_energy_eV": {"r²SCAN": 4.38, "HSE06": 4.24, "DD-PBE0": 4.33, "HISS": 4.72, "HSE06, relaxed": 4.24}}], "level_(+2/0)_from_the_conduction_edge_eV": {"r²SCAN": 0.97, "HSE06": 0.79, "DD-PBE0": 0.37, "HISS": 0.52, "HSE06, relaxed": 0.76}, "stable_charge_at_the_conduction_edge,_before_any_hop": {"r²SCAN": "+2", "HSE06": "+2", "DD-PBE0": "+2", "HISS": "+2", "HSE06, relaxed": "+2"}, "those_methods_agree_on_it": true, "levels_with_every_charge_at_the_chosen_site_eV": {"(+2/0)": {"r²SCAN": 0.8, "HSE06": 0.68, "DD-PBE0": 0.27, "HISS": 0.45, "HSE06, relaxed": 0.66}, "(+2/+1)": {"r²SCAN": 1.79, "HSE06": 1.81, "DD-PBE0": 1.44, "HISS": 1.71, "HSE06, relaxed": 1.8}, "(+1/0)": {"r²SCAN": -0.18, "HSE06": -0.46, "DD-PBE0": -0.9, "HISS": -0.81, "HSE06, relaxed": -0.48}}, "correlation_energy_U_there,_the_second_electron's_level_less_the_first's_eV": {"r²SCAN": -1.98, "HSE06": -2.27, "DD-PBE0": -2.33, "HISS": -2.52, "HSE06, relaxed": -2.28}, "notes": ["At charge +2, it settled further once its search was pooled with another in this cell.", "At charge +1, in r²SCAN, the highest filled level lies over the conduction edge or within 0.6 eV of it, so in a larger cell the band may take its electrons."], "note_on_the_runs": "A run of rough relaxations has up to four, with the time of all and the steps of the longest.", "run_times": ["rough r²SCAN relaxations of a search, in our DFT code, 6 runs (179 atoms): 205 to 561 s each on 8 vCPUs (AMD EPYC).", "relaxations with a learned potential, and not DFT, 2 runs (179 atoms): 6 to 8 s each on one shared H100.", "rough r²SCAN relaxations of a search, in our DFT code, 35 runs (179 to 180 atoms): 65 to 1,509 s each on 4 vCPUs (AMD EPYC, AMD EPYC 9755, Intel Xeon).", "r²SCAN relaxation and single point, in our DFT code, 6 runs (179 to 180 atoms): 186 to 568 s each on 8 vCPUs (AMD EPYC, AMD EPYC 9755, Intel Xeon).", "single points in HSE06, DD-PBE0, HISS, with the search for lower states, in our DFT code, 2 runs (179 atoms): 39 to 105 s each on one H100.", "HSE06 relaxation and single point, in our DFT code, 2 runs (179 atoms): 22 to 48 s each on one H100.", "single points in HSE06, DD-PBE0, HISS, with the search for lower states, in our DFT code, 2 runs (179 atoms): 727 to 5,396 s each on 16 vCPUs (AMD EPYC, Intel Xeon).", "HSE06 relaxation and single point, in our DFT code, 2 runs (179 atoms): 472 to 1,431 s each on 16 vCPUs (AMD EPYC, Intel Xeon).", "the molecule O₂ in each method, in our DFT code (2 atoms): 44 s on one H200.", "r²SCAN force constants by finite differences, in our DFT code (180 atoms): 208 s on 8 vCPUs (AMD EPYC).", "rough r²SCAN relaxations of a search, in our DFT code (180 atoms): 9 s on one H200.", "r²SCAN relaxation and single point, in our DFT code (180 atoms): 16 s on one H200.", "single points in HSE06, DD-PBE0, HISS, with the search for lower states, in our DFT code (180 atoms): 53 s on one H200.", "HSE06 relaxation and single point, in our DFT code (180 atoms): 28 s on one H200.", "single points in r²SCAN, HSE06, DD-PBE0, HISS, with the search for lower states, in our DFT code (180 atoms): 131 s on one H200.", "single points in HSE06, with the search for lower states, in our DFT code (180 atoms): 37 s on one H200."]}